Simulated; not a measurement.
{"formula": "La3Ni2Ge3", "space_group": "Cmcm", "property": "relaxed structure and formation energy", "method": {"name": "r²SCAN", "program": "dft", "known_error": "On alloys and other crystals with few anions or none in our tests, it missed measured formation enthalpies by 0.05 eV per atom and volumes by 1.5% on average. Its competing phases and elements may have used any of our builds. Put on one zero, their energies agreed within 0.13 meV per atom in nine of ten, but about one magnetic run in fifty ended in another state."}, "notes": ["A learned potential took the relaxation's first steps, and DFT finished it. No distortion of lower symmetry was looked for, except any that an order of spins or orbitals brings, so the crystal may be unstable against one.", "The hull is built from a list of measured and predicted phases of these elements, in the same method. Most of those were relaxed by a learned potential and then loosely by DFT, which in a few left the potential's cell as it was.", "In our tests the cohesive energies of 22 transition metals missed by 0.4 eV per atom on average, and a compound carries its elements' errors in proportion.", "The states at the Fermi level are averaged over about 0.1 eV.", "A label such as La1 counts that element's sites, in the structure's order.", "The formation energy is relative to double hcp La, ferromagnetic fcc Ni and diamond Ge.", "Our list of phases has no other structure of this formula, so none was compared."], "values": {"formation_energy_eV_per_atom": -0.804, "energy_above_hull_meV_per_atom": 16, "cohesive_energy_eV_per_atom": 4.9, "band_gap_eV": 0.0, "states_at_fermi_level_per_eV_per_atom": 0.46, "unenhanced_sommerfeld_coefficient_mJ_per_K2_per_mol_of_atoms": 1.08, "density_g_per_cm3": 6.89, "volume_Å3_per_atom": 22.66, "magnetic_order": "none", "dimensions_of_bonding": 3, "is_polar": false, "nearest_neighbours_Å": {"Ni–Ge": 2.44, "La–Ni": 3.0, "La–Ge": 3.05}, "neighbours": {"La1": "4 Ni at 3.00 Å, 5 Ge (2 at 3.05, 2 at 3.11 and 1 at 3.25 Å) and 6 La (2 at 3.97 and 4 at 4.02 Å)", "La2": "7 Ge at 3.09 to 3.34 Å, 4 Ni (3 at 3.20 and 1 at 3.35 Å) and 3 La (1 at 3.97 and 2 at 4.02 Å)", "Ni": "3 Ge (2 at 2.44 and 1 at 2.51 Å) and 6 La (2 at 3.00, 3 at 3.20 and 1 at 3.35 Å)", "Ge1": "2 Ni at 2.51 Å (105° apart) and 7 La (2 at 3.11, 1 at 3.25 and 4 at 3.33 Å)", "Ge2": "2 Ni at 2.44 Å, 1 Ge at 2.52 Å and 6 La at 3.05 to 3.34 Å"}, "shortest_distances_of_other_pairs_Å": {"Ni–Ni": 3.99}, "lowest_mixture_of_other_formulas": [{"formula": "LaNiGe", "space_group": "I4_1md", "share_of_atoms": 0.6, "formation_energy_eV_per_atom": -0.765, "structure_is_by_analogy": true}, {"formula": "La3Ni2Ge4", "space_group": "C2/m", "share_of_atoms": 0.225, "formation_energy_eV_per_atom": -0.847, "structure_is_from": "Alexandria"}, {"formula": "La4Ge3", "space_group": "I-43d", "share_of_atoms": 0.175, "formation_energy_eV_per_atom": -0.974, "structure_is_by_analogy": true}], "energy_above_that_mixture_meV_per_atom": 16}, "structure": {"cell": {"a": 4.205, "b": 11.079, "c": 15.562}, "sites": [["La", "4c", 0, 0.0752, 0.25], ["La", "8f", 0, 0.358, 0.0936], ["Ni", "8f", 0, 0.3556, 0.6219], ["Ge", "4c", 0, 0.7816, 0.25], ["Ge", "8f", 0, 0.085, 0.054]], "relaxed_in": "r²SCAN", "before_relaxation": {"source": "a guess, made by putting other elements into another crystal's structure, and relaxing or resizing it with learned potentials", "space_group": "Cmcm", "cell": {"a": 4.316, "b": 10.844, "c": 15.249}, "sites": [["La", "4c", 0, 0.0756, 0.25], ["La", "8f", 0, 0.3626, 0.0949], ["Ni", "8f", 0, 0.3487, 0.6158], ["Ge", "4c", 0, 0.7779, 0.25], ["Ge", "8f", 0, 0.0893, 0.0523]]}}, "notes_on_the_results": {"notes": ["No lower state came from starting with parallel or opposed spins."]}, "run_times": {"relaxation_and_ground_state": ["The learned potential PET-OMat, first guess at the structure, which DFT may not use (16 atoms): 12 s on 4 vCPUs (Intel Xeon).", "r²SCAN single point, 2 runs (16 atoms): 59 s (120 k-points, light settings) and 69 s (24 k-points, spin-polarised) on 4 vCPUs (Intel Xeon).", "r²SCAN single point, 10 runs: from 9 s (16 atoms, 120 k-points, spin-polarised, light settings) to 78 s (32 atoms, 90 k-points, spin-polarised, light settings) on 16 vCPUs, summing to 5.2 min.", "r²SCAN relaxation (16 atoms, 120 k-points, 6 steps): 43 s on 16 vCPUs (Intel Xeon).", "r²SCAN single point with band energies (16 atoms, 180 k-points, bands at 130 k-points): 31 s on 16 vCPUs (Intel Xeon).", "Together these used 1.9 vCPU-hours."]}}